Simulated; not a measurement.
{"step": "AlH(EtCp)* → Al(EtCp)* + H*", "abbreviations": {"EtCp": "ethylcyclopentadienyl, C7H9"}, "face": "IrAl(110)", "about": "Part of a network of reactions for the thermal atomic layer deposition of IrAl on itself. The slab was cut from the crystal at rev-vdW-DF2's lattice (a = 3.006 Å), and is 6.5 Å thick, with its lowest 50% of atoms held and Al and Ir outermost. In rev-vdW-DF2 it had the lowest surface energy, by only 1 to 3%, of 8 endings of 5 low-index faces that aren't polar, each in its smallest cell, at chemical potentials midway between those of the film's equilibria with its two neighbouring solids. In rev-vdW-DF2's tests of this slab with Cl, CO and an adatom, a finer k-mesh than the energies' moved an energy of adsorption by up to 0.04 eV (2.2%), a wider cell (where the site was the same) by 0.02 eV (1.0%), and more held layers by 0.08 eV (4.1%), where the percentages are of those energies' mean size.", "method": "Plane-wave PAW DFT in our DFT code. rev-vdW-DF2 made the structures and vibrations, from starts that learned potentials proposed, and r²SCAN+rVV10, optB88-vdW and RPBE are single points on those structures. optB88-vdW is close kin to rev-vdW-DF2, so their agreement shows little, and RPBE has no dispersion, so it binds large fragments too weakly. A star marks what is adsorbed. Each fragment is alone in its cell on a clean face, where a film that grows is crowded and rough. Energies are electronic, with no zero-point energy unless they say so. The slab is Al32Ir32, with its lowest 32 atoms held, in a cell of 1.02 nm² by 25 Å, with a dipole correction. Its k-mesh is 2×2 shifted for structures and 3×3 for energies, which are extrapolated from a Gaussian smearing of 0.2 eV. Each energy had a search for lower electronic states. rev-vdW-DF2's also tested for a magnet, and the other methods have spin only where it found one. Wavenumbers are with the slab held still, so by the reduced mass the stretch of a bond to one of its atoms is too low, by up to about half where that atom is much the lighter. Reactants and products are each at their lowest found, and apart, from runs that aren't among those timed here. Atoms count as bonded within 1.22 times the sum of their covalent radii plus 0.1 Å, and hollows of different stacking aren't told apart.", "search": "The learned potential PET-MAD began 36 scans and 80 guesses with the bonds half made, and refined the lowest. Another learned potential climbed from 32 copies of the lowest tops. DFT tried 4 of the lowest paths, and a lower one may exist. Moves between sites and conformers are taken to be faster than the step. One calculator jumped between all these structures, which is the likely cause of any warning on its trajectory's energy.", "known_errors": ["Against 15 barriers of small molecules on Ru, Rh, Ir and NiAl, derived from measurements (three are those of functionals that match molecular beams, one of them RPBE), the mean absolute error was 0.41 eV (46% of the mean size) in rev-vdW-DF2, 0.50 (55%) in r²SCAN+rVV10, 0.35 (39%) in optB88-vdW and 0.16 (18%) in RPBE. On average rev-vdW-DF2 put the 7 from the gas 0.56 eV (77%) too low, the 5 splittings on the surface 0.29 eV (31%) too low and the 3 recombinations 0.28 eV (22%) too high. In rev-vdW-DF2, 29 differences between them of over 0.2 eV (0.87 on average) were 58% off, and 86% had the right sign. So rev-vdW-DF2 missed our pass mark (0.2 eV and 25%, with differences under 50% off and 85% right in sign). RPBE met it. Trends between faces are barely tested. No measured case had a halogen, a precursor or a large ligand, or was on Mo or a silicide.", "In all 26 whole reactions that were checked against tabulated enthalpies (of metal halides, carbonyls and RuO₄), all four methods put the way from the gaseous precursor to the film too far uphill, by a mean 1.6 to 1.9 eV a molecule (47% to 57% of the mean size). Their spread doesn't show this error, and how it's shared among the steps is unknown.", "A random 162 steps were searched again on PET-MAD alone, about three times as hard and from another seed. In rev-vdW-DF2 its top was over 0.1 eV lower (about 14% of a typical barrier) in 24, and that much higher in 11. Only 10 of the lower ones were converged saddles that lead to the products, and those were at most 0.5 eV lower.", "As a test of the program alone, VASP made r²SCAN+rVV10 single points on the same structures for 1099 steps of smaller fragments without spin. Its barriers differed from our DFT code's by a mean 0.004 eV (0.6% of their mean size), and by at most 0.03."], "outcome": "The top is a saddle that was converged on DFT's forces, with a negative curvature along its mode. DFT relaxations from its two sides gave the structures before and after it. Those could stop at 0.05 eV/Å, so either may be a shelf and no true minimum. It's the highest point of a path of several stages, not all of which DFT followed. The reactants are still whole on both sides of this saddle, so it only changes how they're bound. A further search went on from there towards the products, and its top lies 0.37 eV lower in rev-vdW-DF2.", "top_above_the_reactants_eV": {"rev-vdW-DF2": 0.65, "r²SCAN+rVV10": 0.69, "optB88-vdW": 0.67, "RPBE": 0.7, "range": "0.05 eV, 7% of their mean size (0.04 eV without RPBE)"}, "reaction_energy_eV": {"rev-vdW-DF2": -0.51, "r²SCAN+rVV10": -0.5, "optB88-vdW": -0.67, "RPBE": -1.27, "range": "0.77 eV, 104% of their mean size (0.17 eV without RPBE)", "signs": "agree"}, "rates": {"about": "By transition-state theory, at kT/h over the highest in free energy of the top and the two sides, with no tunnelling, diffusion or count of equivalent paths. Where two fragments meet, a constant is per site, and is to be multiplied by both coverages. The adsorbate's atoms vibrate harmonically on a rigid slab, with imaginary modes and those under 50 cm⁻¹ raised to that, which understates the entropy of what is loosely bound.", "°C": [200, 300, 400], "forward": {"rev-vdW-DF2_zero_point_change_to_the_top_eV": -0.04, "rev-vdW-DF2_prefactor_over_the_top_at_300_°C_per_s": "5.3e+12", "log10_rate_constant_per_s": {"rev-vdW-DF2": [6.2, 7.3, 8.2], "r²SCAN+rVV10": [5.8, 7.0, 7.9], "optB88-vdW": [6.0, 7.2, 8.0], "RPBE": [5.6, 6.9, 7.8], "range": [0.6, 0.4, 0.4], "range_without_RPBE": [0.4, 0.3, 0.3]}}, "backward": {"rev-vdW-DF2_zero_point_change_to_the_top_eV": -0.07, "rev-vdW-DF2_prefactor_over_the_top_at_300_°C_per_s": "4.1e+10", "log10_rate_constant_per_s": {"rev-vdW-DF2": [-1.0, 1.0, 2.4], "r²SCAN+rVV10": [-1.2, 0.8, 2.2], "optB88-vdW": [-2.9, -0.5, 1.1], "RPBE": [-9.6, -6.1, -3.7], "range": [8.6, 7.1, 6.1], "range_without_RPBE": [1.9, 1.5, 1.3]}}}, "in_rev-vdW-DF2": {"apart": {"AlH(EtCp)*": "Al to 2 Al and 2 Ir; C to 1 Ir (×4); C to 1 Al", "Al(EtCp)*": "Al to 2 Al and 2 Ir", "H*": "H to 1 Ir"}, "along_the_path": {"before": {"eV_against_the_top_on_the_structures_mesh": -0.69, "parting_Al1–H18_Å": 1.6, "bonded": "Al to 2 Al and 2 Ir; C to 1 Ir (×4); C to 1 Al"}, "top": {"eV_against_the_top_on_the_structures_mesh": 0.0, "parting_Al1–H18_Å": 1.65, "bonded": "Al to 1 Al and 2 Ir; C to 1 Ir (×4); C to 1 Al"}, "after": {"eV_against_the_top_on_the_structures_mesh": -0.54, "parting_Al1–H18_Å": 2.02, "bonded": "Al to 1 Al and 2 Ir; C to 1 Ir (×4); H to 1 Ir"}}, "at_the_top": {"bonds_to_the_slab_Å": {"Al1–Ir(s)": [2.43, 2.63], "Al1–Al(s)": [2.56], "C9–Ir(s)": [2.24], "C10–Ir(s)": [2.23], "C12–Al(s)": [2.53], "C14–Ir(s)": [2.22], "C16–Ir(s)": [2.21]}, "own_bonds_Å": {"C2–C6": 1.53, "C6–C9": 1.52, "C9–C10": 1.45, "Al1–C12": 2.08, "C10–C12": 1.53, "C12–C14": 1.52, "C9–C16": 1.52, "C14–C16": 1.45, "Al1–H18": 1.65}, "bader_charge_e": 0.28, "bader_charges_e": {"Al1": 1.95, "C2": 0.01, "C6": 0.04, "C9": -0.12, "C10": -0.13, "C12": -0.66, "C14": -0.12, "C16": -0.16}, "work_function_eV": {"clean": 5.22, "with_it": 4.07}, "d_band_centre_of_the_bonded_atoms_when_clean_eV": -1.69, "largest_move_of_a_slab_atom_Å": 0.23, "wavenumbers_cm-1": "685i 86 109 134 156 174 215 244 260 276 312 332 365 400 440 499 568 585 632 756 768 824 865 885 926 944 964 978 996 1024 1034 1058 1089 1140 1172 1231 1251 1287 1320 1345 1366 1423 1433 1450 1640 2795 2878 2900 2912 2980 3008 3040 3053 3056", "structure_Å": "Al1 0.00 0.00 1.76; C2 5.84 -0.45 3.33; H3 6.04 0.22 2.47; H4 5.14 0.09 3.99; H5 6.78 -0.59 3.87; C6 5.27 -1.79 2.89; H7 6.06 -2.40 2.41; H8 4.97 -2.36 3.79; C9 4.03 -1.73 2.00; C10 3.11 -0.61 1.99; H11 3.42 0.33 2.45; C12 1.69 -1.10 2.27; H13 1.56 -0.99 3.37; C14 1.78 -2.59 1.99; H15 1.05 -3.26 2.45; C16 3.18 -2.98 1.93; H17 3.54 -3.90 2.40; H18 0.16 1.57 2.22; Al(s) 1.40 -0.81 -0.23; Ir(s) 0.55 1.69 -0.18; Ir(s) -1.23 -0.80 -0.18; Ir(s) 3.98 -0.84 -0.06; Ir(s) 2.28 -3.21 -0.08"}}, "notes_on_the_results": {"doubts": ["AlH(EtCp)* has a ring that lies on the slab, and holds its Al by only one carbon, so it's well on the way to splitting."]}, "run_times": ["a search for a fragment's poses with the learned potential PET-MAD (82 atoms): 639 s on 16 vCPUs (Intel Xeon).", "a search for a step's saddles with the learned potential PET-MAD, 2 runs (82 atoms): 1,344 to 1,742 s each on 16 vCPUs (Intel Xeon).", "rev-vdW-DF2 search for a saddle and its ends in our DFT code, with the learned potential PET-MAD choosing the steps, 3 runs (82 atoms): 483 to 2,847 s each on 16 vCPUs (AMD EPYC, Intel Xeon).", "rev-vdW-DF2 relaxation of a slab in our DFT code (64 atoms): 18 s on 16 vCPUs (AMD EPYC).", "rev-vdW-DF2 single point on a slab in our DFT code, with a search for lower electronic states, 3 runs (64 to 82 atoms): 13 to 438 s each on 16 vCPUs (AMD EPYC, Intel Xeon).", "r²SCAN+rVV10 single point on a slab in our DFT code, with a search for lower electronic states, 2 runs (64 to 82 atoms): 79 to 225 s each on 16 vCPUs (AMD EPYC).", "optB88-vdW single point on a slab in our DFT code, with a search for lower electronic states, 2 runs (64 to 82 atoms): 30 to 44 s each on 16 vCPUs (AMD EPYC).", "RPBE single point on a slab in our DFT code, with a search for lower electronic states, 2 runs (64 to 82 atoms): 19 to 28 s each on 16 vCPUs (AMD EPYC).", "searches for saddles and their ends with a learned potential, and not DFT (82 atoms): 33 s on one shared H100.", "rev-vdW-DF2 force constants of an adsorbate by finite differences in our DFT code, 3 runs (82 atoms): 357 to 525 s each on 16 vCPUs (AMD EPYC, Intel Xeon)."]}